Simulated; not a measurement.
{"formula": "Zn2TeS", "space_group": "P-4m2", "property": "Bader charges", "method": {"name": "r²SCAN, with Bader's analysis of the density", "program": "our DFT code", "known_error": "In our tests on over 100 crystals, our DFT code's and VASP's mean charges of an element differed by 0.01 e in the median, and by about 0.3 e at most, in perchlorates, where our DFT code's match a calculation with all the electrons."}, "notes": ["A Bader charge is not an oxidation state: in a salt it's usually smaller, and in an alloy it also counts how the atoms share the space.", "Our own script averages the atoms' charges, and gives any maximum of the density on a bond between two like atoms of a non-metal or metalloid to those atoms.", "The values leave out spin–orbit coupling.", "The remaining notes are on the crystal's structure and ground state.", "The gap in r²SCAN is typically 20 to 30% too narrow, by our tests.", "With spin–orbit coupling a gap in r²SCAN is usually too narrow, so it needn't be nearer the real one than the gap without."], "structure": {"cell": {"a": 4.081, "c": 5.728}, "sites": [["Zn", "2g", 0, 0.5, 0.2813], ["Te", "1a", 0, 0, 0], ["S", "1c", 0.5, 0.5, 0.5]], "relaxed_in": "r²SCAN", "starting_structure": "a calculated one from the Open Quantum Materials Database"}, "values": {"mean_charges_e": {"Zn": 0.79, "Te": -0.61, "S": -0.96}, "mean_basin_volumes_Å3": {"Zn": 15.0, "Te": 37.5, "S": 27.9}}, "ground_state": {"method": "r²SCAN", "program": "our DFT code", "energy_above_hull_meV_per_atom": 68, "magnetic_order": "none"}, "run_times": {"this_property": ["Our DFT code, r²SCAN single point with Bader charges (4 atoms, 392 k-points): 7 s on 4 vCPUs (AMD EPYC)."]}}